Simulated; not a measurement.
{"formula": "KCu3P3O8F6", "space_group": "C2/c", "property": "Bader charges", "method": {"name": "r²SCAN+U (U = 3 eV on Cu), with Bader's analysis of the density", "program": "our DFT code", "known_error": "In our tests on over 100 crystals, our DFT code's and VASP's mean charges of an element differed by 0.01 e in the median, and by about 0.3 e at most, in perchlorates, where our DFT code's match a calculation with all the electrons."}, "notes": ["Sites are numbered by element in the order of the structure's list, and are given only where an element's atoms differ by 0.05 e or more.", "A Bader charge is not an oxidation state: in a salt it's usually smaller, and in an alloy it also counts how the atoms share the space.", "Our own script averages the atoms' charges, and gives any maximum of the density on a bond between two like atoms of a non-metal or metalloid to those atoms.", "The remaining notes are on the crystal's structure and ground state.", "In our tests on ten oxides and oxychlorides of divalent Cu, the gap in r²SCAN with a U missed measured ones by 0.4 eV on average, and was from 1.0 too narrow to 0.4 too wide.", "r²SCAN+U can choose the wrong magnetic order, or give one to a crystal that really has none."], "caution": "The crystal's structure or ground state is in some doubt; see the notes after the results.", "structure": {"cell": {"a": 19.052, "b": 7.609, "c": 7.718, "beta": 102.37}, "sites": [["K", "4e", 0, 0.1752, 0.25], ["Cu", "4c", 0.25, 0.25, 0], ["Cu", "8f", 0.1637, 0.4725, 0.3149], ["P", "4e", 0, 0.6286, 0.25], ["P", "8f", 0.1729, 0.173, 0.5887], ["O", "8f", 0.0606, 0.4709, 0.7065], ["O", "8f", 0.1325, 0.2671, 0.4254], ["O", "8f", 0.1941, 0.2915, 0.7511], ["O", "8f", 0.2329, 0.0548, 0.5621], ["F", "8f", 0.0273, 0.2354, 0.9006], ["F", "8f", 0.1131, 0.0469, 0.6339], ["F", "8f", 0.1706, 0.349, 0.0704]], "relaxed_in": "r²SCAN+U (U = 3 eV on Cu)", "starting_structure": "a calculated one from the Materials Project"}, "values": {"mean_charges_e": {"K": 0.92, "Cu": 1.4, "P": 3.9, "O": -1.49, "F": -0.81}, "charges_of_unlike_sites_e": {"F1": -0.83, "F2": -0.84, "F3": -0.75}, "mean_basin_volumes_Å3": {"K": 20.9, "Cu": 9.2, "P": 2.8, "O": 15.2, "F": 15.6}}, "ground_state": {"method": "r²SCAN+U", "program": "our DFT code", "energy_above_hull_meV_per_atom": 19, "magnetic_order": "ferromagnetic", "kind_of_order_is_decided_in_this_method": false}, "notes_on_the_results": {"notes": ["The remaining notes are on the crystal's structure and ground state.", "The magnetic order is undecided, since the lowest states are too close to rank with confidence."]}, "run_times": {"this_property": ["Our DFT code, r²SCAN+U single point with Bader charges (42 atoms, 100 k-points, spin-polarised): 2.5 min on 16 vCPUs (AMD EPYC)."]}}